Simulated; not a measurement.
{"formula": "BaCuFeF7", "space_group": "Cc", "property": "lattice thermal conductivity", "of": {"temperature_K": 300}, "method": {"name": "the phonons' Boltzmann equation with three-phonon, four-phonon and isotope scattering but none by spins, and wave-like tunnelling between branches, on forces from r²SCAN+U", "program": "The DFT code, phono3py 4.13 and FourPhonon 1.3, with our own scripts for the force constants", "known_error": "In our test of r²SCAN near 300 K on 7 crystals with such strongly damped phonons, it was typically a factor of 1.4 from the measured value, and mostly too low. None of those was a metal or a magnet, or held hydrogen."}, "notes": ["The crystal is taken as perfectly ordered, and any mixing of its elements on one kind of site, as in a solid solution, would usually lower the conductivity, and greatly if their masses differ widely.", "The conductivity is a mean over directions, for the perfect lattice as it is at 0 K, whether or not that survives to this temperature.", "The force constants were fitted to the forces in 70 randomly displaced supercells, with Born charges found by perturbation theory with PBEsol+U, on the crystal as relaxed in that, with a U of 7 eV on Cu and 3.5 eV on Fe.", "The forces are those of the antiferromagnetic state that was calculated, at 0 K. Heat that the spins carry is left out, and so is their scattering of phonons. That scattering would lower the lattice's part, above all where the spins are disordered. In our test at 300 K, MnF₂, MnO and MnTe, and NiO and Fe₂O₃ with a U, came out at 0.7 to 1.4 times their measured conductivities, but Cr₂O₃ at 3.4 times.", "The strongest bonds set the cubic forces' share, which says little of a loosely held atom.", "The carriers' medians are weighted by the heat that each mode carries, and that of the free path needn't be the product of the other two. These medians follow whichever modes still carry the heat, so more scattering can raise them.", "Branches are counted from the lowest at each wavevector.", "The phonons' mesh has 350 wavevectors, and a listed mode's share of the heat is that of all its equivalent wavevectors together. The modes nearest Γ also stand for the longer waves that the mesh misses, so their shares, and those of the lowest frequencies, depend on the mesh.", "Tunnelling between branches is in the conductivity, and is left out of the shares of the heat and of the medians.", "The heat capacity and the diffusivity too are the vibrations' alone.", "Wavevectors q are in the reciprocal axes of the conventional cell.", "The remaining notes are on the crystal's structure and ground state.", "A real form can lie above another if it is made at high pressure or temperature. DFT can also misrank two forms, as r²SCAN puts rutile above anatase, and hcp Co above bcc.", "r²SCAN+U can choose the wrong magnetic order, or give one to a crystal that really has none."], "caution": "Some of these results are doubtful; see the notes after them.", "structure": {"cell": {"a": 10.723, "b": 10.044, "c": 5.602, "beta": 119.07}, "sites": [["Ba", "4a", 0, 0.1831, 0], ["Cu", "4a", 0.1891, 0.4039, 0.6271], ["Fe", "4a", 0.3137, 0.1106, 0.8532], ["F", "4a", 0.0093, 0.3182, 0.5206], ["F", "4a", 0.1269, 0.4239, 0.2353], ["F", "4a", 0.1301, 0.046, 0.7508], ["F", "4a", 0.2638, 0.2764, 0.971], ["F", "4a", 0.266, 0.1976, 0.5172], ["F", "4a", 0.3718, 0.4586, 0.7259], ["F", "4a", 0.3728, 0.0463, 0.2291]], "relaxed_in": "r²SCAN+U (U = 2.5 eV on Fe)", "starting_structure": "a calculated one from the Open Quantum Materials Database"}, "values": {"conductivity_W_per_m_K": 1.4, "conductivity_by_axis_W_per_m_K": {"a": 1.5, "b": 1.4, "c": 1.3}, "isotopically_pure_conductivity_W_per_m_K": 1.4, "conductivity_in_100_nm_grains_W_per_m_K": 1.2, "conductivity_by_axis_within_one_100_nm_grain_W_per_m_K": {"a": 1.3, "b": 1.2, "c": 1.1}, "frequency_below_which_heat_is_carried_in_100_nm_grains_cm-1": {"50%": 44, "90%": 159}, "percent_of_heat_by_the_lowest_three_branches_in_100_nm_grains": 77, "lattice_thermal_diffusivity_mm2_per_s": 0.51, "isochoric_heat_capacity_MJ_per_m3_K": 2.71, "heat_carriers": {"median_free_path_nm": 15, "median_speed_km_per_s": 2.3, "median_lifetime_ps": 6.1, "percent_of_heat_capacity_that_carries_half_the_heat": 0.45}, "frequency_below_which_heat_is_carried_cm-1": {"50%": 39, "90%": 130}, "percent_of_heat_by_frequency_cm-1": {"0 to 50": 69, "50 to 100": 19, "100 to 150": 4, "150 to 200": 2, "200 to 250": 1, "250 to 300": 1, "over 300": 4}, "percent_of_heat_by_branch": {"1": 26, "2": 29, "3": 26, "4": 2, "5": 1, "6": 1, "7 to 60": 15}, "modes_that_carry_the_most_heat": [{"branch": 3, "at": "q = (1/5, 0, 0)", "equivalent_wavevectors": 2, "frequency_cm-1": 35, "speed_km_per_s": 4.8, "lifetime_ps": 14, "percent_of_heat": 5.2}, {"branch": 3, "at": "q = (0, 1/5, 0)", "equivalent_wavevectors": 2, "frequency_cm-1": 30, "speed_km_per_s": 4.4, "lifetime_ps": 13, "percent_of_heat": 3.8}, {"branch": 3, "at": "q = (1/5, 1/5, 0)", "equivalent_wavevectors": 4, "frequency_cm-1": 44, "speed_km_per_s": 4.2, "lifetime_ps": 7.2, "percent_of_heat": 3.7}, {"branch": 3, "at": "q = (1/5, 0, −1/7)", "equivalent_wavevectors": 2, "frequency_cm-1": 39, "speed_km_per_s": 4.2, "lifetime_ps": 7.7, "percent_of_heat": 2.9}, {"branch": 2, "at": "q = (1/5, 0, 0)", "equivalent_wavevectors": 2, "frequency_cm-1": 18, "speed_km_per_s": 2.6, "lifetime_ps": 26, "percent_of_heat": 2.8}, {"branch": 2, "at": "q = (1/5, 1/5, 0)", "equivalent_wavevectors": 4, "frequency_cm-1": 26, "speed_km_per_s": 2.6, "lifetime_ps": 14, "percent_of_heat": 2.7}, {"branch": 3, "at": "q = (1/5, 1/5, −1/7)", "equivalent_wavevectors": 4, "frequency_cm-1": 48, "speed_km_per_s": 3.9, "lifetime_ps": 4.8, "percent_of_heat": 2.3}, {"branch": 2, "at": "q = (0, 1/5, 0)", "equivalent_wavevectors": 2, "frequency_cm-1": 18, "speed_km_per_s": 2.7, "lifetime_ps": 20, "percent_of_heat": 2.3}], "heat_capacity_weighted_anharmonic_linewidth_percent_of_frequency": 5.4, "cubic_forces_at_classical_thermal_displacements_percent_of_harmonic": 20, "four_phonon_percent_of_heat_carrying_phonons_scattering": 11, "tunnelling_percent_of_conductivity": 35}, "ground_state": {"method": "r²SCAN+U", "program": "dft", "energy_above_hull_meV_per_atom": 11, "magnetic_order": "antiferromagnetic"}, "notes_on_the_results": {"notes": ["The conductivity would be 8% higher without four-phonon scattering, and unchanged in the relaxation-time approximation.", "Our own correction for the longest sound waves, which phono3py's mesh samples poorly, gives 12% of the conductivity.", "The grains' walls are taken to scatter every phonon. The conductivity in grains includes 0.48 W/(m K) of tunnelling, which was calculated again with the walls' scattering added to the modes' widths. The values by axis within one grain include tunnelling.", "Tunnelling isn't calculated again for the mean values without four-phonon scattering and with one isotope of each element, but is held at 0.48 W/(m K).", "By the fitted force constants, the lowest optical mode at Γ is 68 cm⁻¹, with 74% of its kinetic energy on Ba and 15% on F; and the lowest mode of the waves that double the cell, at q = (1/2, 1/2, 0), is 52 cm⁻¹, with 48% of its kinetic energy on Ba, 24% on F and 22% on Cu. A mode can be low because its atoms are heavy, so these shares needn't show which atom is held most loosely.", "At 300 K its phonons are strongly damped. Heat then also shifts their frequencies, which is left out, and can change the value by a third or more.", "A separate calculation of its harmonic spectrum, by frozen waves, found no imaginary mode at its own wavevectors.", "The remaining notes are on the crystal's structure and ground state.", "The crystal lies 11 meV per atom above another structure of this formula, one from the Materials Project in space group C2.", "The crystal has moments on Cu, which has no U, and in our tests on such compounds the gap in r²SCAN+U was typically a third of HSE06's."]}, "run_times": {"this_property": ["Drawing of randomly displaced supercells: 5 s on 4 vCPUs (Intel Xeon).", "r²SCAN+U single point, 74 runs (spin-polarised): from 91 s (120 atoms, 6 k-points) to 15 min (200 atoms, 9 k-points) on 16 vCPUs, summing to 4.3 h.", "PBEsol+U single point, 3 runs (40 atoms, spin-polarised): from 17 s (20 k-points) to 48 s (84 k-points) on 16 vCPUs (AMD EPYC), summing to 83 s.", "PBEsol+U search for the lowest filling of the orbitals (40 atoms, 6 k-points, spin-polarised, light settings): 2.0 min on 4 vCPUs (AMD EPYC).", "PBEsol+U relaxation (40 atoms, 20 k-points, spin-polarised, 8 steps): 41 s on 16 vCPUs (AMD EPYC).", "PBEsol+U single point with band energies, 2 runs (40 atoms, 84 k-points, spin-polarised): 72 s (bands at 16 k-points) and 2.4 min (bands at 76 k-points) on 16 vCPUs (AMD EPYC).", "PBEsol+U DFPT permittivity and Born charges with their ground state (40 atoms, 36 k-points, further k-points of its own for the field's response, spin-polarised): 2.8 min on 16 vCPUs (Intel Xeon).", "phono3py and FourPhonon, phonon Boltzmann transport with three-phonon scattering and randomly sampled four-phonon processes, after a fit of force constants to given forces (20 atoms, 350 three-phonon q-points): 12 min on 16 vCPUs (Intel Xeon).", "Together these used 74 vCPU-hours."]}}